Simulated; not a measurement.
{"formula": "Li8Ta2O9", "space_group": "P-1", "property": "point defect", "of": {"defect": "O vacancy", "site": ["O", "2i", 0.4231, 0.3627, 0.0569]}, "method": {"name": "HSE06 supercell at one k-point, with the atoms held where r²SCAN left them after a search in PBEsol, and corrected for its size", "program": "VASP 6.6.1, with our DFT code for the band gap and the permittivities, and pydefect 0.10.1 for the correction", "known_error": "Seven anion vacancies' levels were 0.5 eV from measured ones on average."}, "notes": ["The remaining notes are on the crystal's structure and ground state.", "In a wide-gap oxide of Ti, V, Nb, Ta, Mo or W, the gap in r²SCAN is typically 0 to 15% below the measured edge of absorption, by our tests."], "caution": "Some of these results are doubtful; see the notes after them.", "values": {"host_band_gap_eV": 5.57, "stable_charges": [2, 1, 0, -1], "transition_levels": [{"charges": "+2/+1", "above_valence_band_eV": 3.81, "below_conduction_band_eV": 1.76}, {"charges": "+1/0", "above_valence_band_eV": 4.42, "below_conduction_band_eV": 1.15}, {"charges": "0/-1", "above_valence_band_eV": 5.39, "below_conduction_band_eV": 0.17}]}, "structure": {"cell": {"a": 5.846, "b": 8.753, "c": 15.172, "alpha": 87.21, "beta": 79.21, "gamma": 70.63}, "sites": [["Li", "2i", 0.0259, 0.1259, 0.0415], ["Li", "2i", 0.0695, 0.6217, 0.4637], ["Li", "2i", 0.0909, 0.878, 0.7354], ["Li", "2i", 0.0976, 0.4095, 0.1404], ["Li", "2i", 0.1726, 0.6242, 0.237], ["Li", "2i", 0.1753, 0.8704, 0.5369], ["Li", "2i", 0.2061, 0.3729, 0.9603], ["Li", "2i", 0.242, 0.9095, 0.3479], ["Li", "2i", 0.287, 0.6269, 0.0493], ["Li", "2i", 0.2897, 0.3757, 0.764], ["Li", "2i", 0.3292, 0.1295, 0.4459], ["Li", "2i", 0.3716, 0.8388, 0.1587], ["Li", "2i", 0.4188, 0.379, 0.5219], ["Li", "2i", 0.4405, 0.877, 0.9794], ["Li", "2i", 0.4481, 0.1237, 0.2623], ["Li", "2i", 0.4727, 0.6602, 0.6468], ["Ta", "2i", 0.0077, 0.375, 0.3487], ["Ta", "2i", 0.1403, 0.1231, 0.8558], ["Ta", "2i", 0.2427, 0.129, 0.6391], ["Ta", "2i", 0.391, 0.6254, 0.8543], ["O", "2i", 0.0223, 0.355, 0.857], ["O", "2i", 0.0361, 0.1384, 0.5549], ["O", "2i", 0.0408, 0.874, 0.2524], ["O", "2i", 0.1021, 0.3766, 0.6591], ["O", "2i", 0.1005, 0.6351, 0.9401], ["O", "2i", 0.1304, 0.1434, 0.3433], ["O", "2i", 0.1459, 0.8889, 0.0632], ["O", "2i", 0.194, 0.6238, 0.7496], ["O", "2i", 0.205, 0.3852, 0.4359], ["O", "2i", 0.2641, 0.8733, 0.8414], ["O", "2i", 0.277, 0.6128, 0.5605], ["O", "2i", 0.3088, 0.3724, 0.247], ["O", "2i", 0.3413, 0.1117, 0.9426], ["O", "2i", 0.3591, 0.8968, 0.6425], ["O", "2i", 0.4217, 0.1255, 0.7501], ["O", "2i", 0.4231, 0.3627, 0.0569], ["O", "2i", 0.4753, 0.8556, 0.441], ["O", "2i", 0.4886, 0.6056, 0.1559]], "relaxed_in": "r²SCAN", "starting_structure": "a guess, made by putting other elements into another crystal's structure, and relaxing or resizing it with learned potentials"}, "ground_state": {"method": "r²SCAN", "program": "our DFT code", "energy_above_hull_meV_per_atom": 0, "magnetic_order": "none"}, "notes_on_the_results": {"notes": ["Charges from +2 to −2 were calculated, in a supercell of 152 atoms whose images lie 8.8 Å apart. There, at one mean-value k-point, away from Γ, VASP relaxed twelve defect structures with PBEsol, and then, with r²SCAN, the best at each charge that the defect held. A relaxation stops, often at its first step in the second functional, once it is predicted to gain under 4 meV more in the first or 8 meV in the second, and that gain is counted. One that runs out of steps may have up to 50 meV left. The size correction (after Kumagai and Oba) uses a static permittivity of 15.5 to 18.0 by axis. Of three sites it is on the one that is lowest at a charge of +2, by 0.02 and 0.41 eV in PBEsol. Its other charges were started only there, and on another site its levels may differ. Of the 18 sites that O has, only three were calculated.", "VASP then ran HSE06 on four of the defect's structures and on the perfect cell, with the atoms held. Those are the states that were stable in r²SCAN or might become so, and the hybrid hasn't tested any other charge. The valence-band top is the perfect cell's highest level, moved by r²SCAN's step from its k-point to the true top, and the gap of 5.6 eV is HSE06's by our DFT code. These values leave out spin–orbit coupling, which narrows the ground state's gap by 0.03 eV.", "As the Fermi level rises through the gap, the defect's charge goes from +2 to +1, then 0, then −1. (+2/+1) lies 3.81 eV above the valence-band top and 1.76 eV below the conduction-band bottom. (+1/0) lies 4.42 eV above the valence-band top and 1.15 eV below the conduction-band bottom. (0/−1) lies 5.39 eV above the valence-band top and 0.17 eV below the conduction-band bottom.", "Counting from the valence-band top, the study from r²SCAN's energies, in the same gap, has (+2/+1) at 3.70 eV; (+1/0) at 4.47 eV; (0/−1) at 5.37 eV.", "At a charge of +2, its nearest Ta (at first 1.91 Å away) moves about 0.3 Å outwards, and its 5 nearest Li (at first 2.01 to 2.19 Å away) move about 0.25 Å outwards. At a charge of +1, with one unpaired electron and 50% of the atoms' spin on one Ta, its nearest Ta (at first 1.91 Å away) moves about 0.15 Å outwards, and its 5 nearest Li (at first 2.01 to 2.19 Å away) move about 0.15 Å outwards. At a charge of 0, its nearest Ta (at first 1.91 Å away) moves by under 0.05 Å on average, and its 5 nearest Li (at first 2.01 to 2.19 Å away) move about 0.05 Å outwards. At a charge of −1, with one unpaired electron and 75% of the atoms' spin on one Ta, its nearest Ta (at first 1.91 Å away) moves about 0.05 Å inwards, and its 5 nearest Li (at first 2.01 to 2.19 Å away) move about 0.05 Å outwards.", "At a charge of +1, HSE06 leaves a force of 0.8 eV/Å, net of any in the perfect cell, on an atom, so that state might gain up to some tenths of an eV by relaxing.", "In the study in r²SCAN, the last electron at a charge of −1 is bound hardly more deeply, if at all, than one that traps itself in the perfect crystal, which gains 0.37 eV with its self-interaction avoided. So it may belong or pass to the host, and that charge may not be stable. In such a compound of Ta, HSE06's gap may be too wide as well as too narrow, and the levels' depths err with it."]}, "run_times": {"this_property": ["Our DFT code, r²SCAN single point (76 atoms, 16 k-points): 16 s on 16 vCPUs (AMD EPYC).", "Our DFT code, HSE06 single point with band energies (76 atoms, 12 k-points, bands at 6 k-points): 6.6 min on 32 vCPUs (AMD EPYC).", "Our DFT code, r²SCAN single point with band energies (76 atoms, 30 k-points, bands at 4 k-points): 20 s on 16 vCPUs (AMD EPYC).", "Our DFT code, r²SCAN DFPT Γ-point phonons, permittivity and Born charges with their ground state (76 atoms, 16 k-points, further k-points of its own for the field's response): 7.3 min on 16 vCPUs (AMD EPYC).", "pydefect, finite-size charge corrections, 16 runs: 2 to 4 s each on 4 vCPUs, summing to 48 s.", "Its runs, timed or not, include those on the perfect crystal, and the semilocal search for the defect's structures."]}}